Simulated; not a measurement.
{"step": "cyclo[C(CH(CH3)2)CHCHC(CH3)(O)CHCH]* → cyclo[C(C(CH3)2)CHCHC(CH3)(O)CHCH]* + H*", "face": "Ru(10-11)", "about": "Part of a network of reactions for the thermal atomic layer deposition of Ru on itself. The slab was cut from the crystal at rev-vdW-DF2's lattice (a = 2.711, c = 4.276 Å), and is 6.5 Å thick, with its lowest 50% of atoms held. In rev-vdW-DF2 its surface energy is 10% above that of the lowest face that was tried, (0001). In rev-vdW-DF2's tests of this slab with Cl, CO and an adatom, a finer k-mesh than the energies' moved an energy of adsorption by up to 0.02 eV (1.0%), a wider cell (where the site was the same) by 0.008 eV (0.4%), and more held layers by 0.09 eV (4.8%), where the percentages are of those energies' mean size.", "method": "Plane-wave PAW DFT in our DFT code. rev-vdW-DF2 made the structures and vibrations, from starts that learned potentials proposed, and r²SCAN+rVV10, optB88-vdW and RPBE are single points on those structures. optB88-vdW is close kin to rev-vdW-DF2, so their agreement shows little, and RPBE has no dispersion, so it binds large fragments too weakly. A star marks what is adsorbed. Each fragment is alone in its cell on a clean face, where a film that grows is crowded and rough. Energies are electronic, with no zero-point energy unless they say so. The slab is Ru96, with its lowest 48 atoms held, in a cell of 1.59 nm² by 25 Å, with a dipole correction. Its k-mesh is 2×2 shifted for structures and 2×2 shifted for energies, which are extrapolated from a Gaussian smearing of 0.2 eV. Each energy had a search for lower electronic states. rev-vdW-DF2's also tested for a magnet, and the other methods have spin only where it found one. Wavenumbers are with the slab held still, so by the reduced mass the stretch of a bond to one of its atoms is too low, by up to about half where that atom is much the lighter. Reactants and products are each at their lowest found, and apart, from runs that aren't among those timed here. Atoms count as bonded within 1.22 times the sum of their covalent radii plus 0.1 Å, and hollows of different stacking aren't told apart.", "search": "The learned potential PET-MAD began 18 scans and 40 guesses with the bonds half made, and refined the lowest, which it also tried at 24 other places. Another learned potential climbed from 32 copies of the lowest tops. DFT tried 3 of the lowest paths, and a lower one may exist. Moves between sites and conformers are taken to be faster than the step. One calculator jumped between all these structures, which is the likely cause of any warning on its trajectory's energy.", "known_errors": ["Against 15 barriers of small molecules on Ru, Rh, Ir and NiAl, derived from measurements (three are those of functionals that match molecular beams, one of them RPBE), the mean absolute error was 0.41 eV (46% of the mean size) in rev-vdW-DF2, 0.50 (55%) in r²SCAN+rVV10, 0.35 (39%) in optB88-vdW and 0.16 (18%) in RPBE. On average rev-vdW-DF2 put the 7 from the gas 0.56 eV (77%) too low, the 5 splittings on the surface 0.29 eV (31%) too low and the 3 recombinations 0.28 eV (22%) too high. In rev-vdW-DF2, 29 differences between them of over 0.2 eV (0.87 on average) were 58% off, and 86% had the right sign. So rev-vdW-DF2 missed our pass mark (0.2 eV and 25%, with differences under 50% off and 85% right in sign). RPBE met it. Trends between faces are barely tested. No measured case had a halogen, a precursor or a large ligand, or was on Mo or a silicide.", "A random 162 steps were searched again on PET-MAD alone, about three times as hard and from another seed. In rev-vdW-DF2 its top was over 0.1 eV lower (about 14% of a typical barrier) in 24, and that much higher in 11. Only 10 of the lower ones were converged saddles that lead to the products, and those were at most 0.5 eV lower.", "As a test of the program alone, VASP made r²SCAN+rVV10 single points on the same structures for 1099 steps of smaller fragments without spin. Its barriers differed from our DFT code's by a mean 0.004 eV (0.6% of their mean size), and by at most 0.03."], "outcome": "The top is a saddle that was converged on DFT's forces, with a negative curvature along its mode. DFT relaxations from its two sides gave the structures before and after it. Those could stop at 0.05 eV/Å, so either may be a shelf and no true minimum.", "top_above_the_reactants_eV": {"rev-vdW-DF2": 0.19, "r²SCAN+rVV10": 0.09, "optB88-vdW": 0.28, "RPBE": 0.44, "range": "0.35 eV, 140% of their mean size (0.19 eV without RPBE)"}, "reaction_energy_eV": {"rev-vdW-DF2": -0.45, "r²SCAN+rVV10": -0.6, "optB88-vdW": -0.34, "RPBE": -0.1, "range": "0.50 eV, 134% of their mean size (0.26 eV without RPBE)", "signs": "agree"}, "rates": {"about": "By transition-state theory, at kT/h over the highest in free energy of the top and the two sides, with no tunnelling, diffusion or count of equivalent paths. Where two fragments meet, a constant is per site, and is to be multiplied by both coverages. The adsorbate's atoms vibrate harmonically on a rigid slab, with imaginary modes and those under 50 cm⁻¹ raised to that, which understates the entropy of what is loosely bound.", "°C": [200, 300, 400], "forward": {"rev-vdW-DF2_zero_point_change_to_the_top_eV": -0.12, "rev-vdW-DF2_prefactor_over_the_top_at_300_°C_per_s": "1.6e+12", "log10_rate_constant_per_s": {"rev-vdW-DF2": [11.5, 11.7, 11.8], "r²SCAN+rVV10": [12.5, 12.5, 12.5], "optB88-vdW": [10.5, 10.8, 11.1], "RPBE": [8.8, 9.4, 9.9], "range": [3.7, 3.1, 2.6], "range_without_RPBE": [2.0, 1.7, 1.4]}}, "backward": {"rev-vdW-DF2_zero_point_change_to_the_top_eV": 0.04, "rev-vdW-DF2_prefactor_over_the_top_at_300_°C_per_s": "1.3e+13", "log10_rate_constant_per_s": {"rev-vdW-DF2": [5.8, 7.1, 8.1], "r²SCAN+rVV10": [5.2, 6.6, 7.6], "optB88-vdW": [5.9, 7.2, 8.1], "RPBE": [6.8, 8.0, 8.8], "range": [1.6, 1.4, 1.2], "range_without_RPBE": [0.7, 0.6, 0.5]}}}, "in_rev-vdW-DF2": {"apart": {"cyclo[C(CH(CH3)2)CHCHC(CH3)(O)CHCH]*": "C to 1 Ru (×5); O to 2 Ru", "cyclo[C(C(CH3)2)CHCHC(CH3)(O)CHCH]*": "C to 1 Ru (×6); O to 2 Ru", "H*": "H to 3 Ru"}, "along_the_path": {"before": {"eV_against_the_top_on_the_structures_mesh": -0.03, "parting_C5–H6_Å": 1.23, "bonded": "C to 1 Ru (×6); H to 1 Ru; O to 2 Ru"}, "top": {"eV_against_the_top_on_the_structures_mesh": 0.0, "parting_C5–H6_Å": 1.47, "bonded": "C to 1 Ru (×6); H to 2 Ru; O to 2 Ru"}, "after": {"eV_against_the_top_on_the_structures_mesh": -0.1, "parting_C5–H6_Å": 1.98, "bonded": "C to 1 Ru (×4); H to 2 Ru; C to 2 Ru (×2); O to 2 Ru"}}, "at_the_top": {"bonds_to_the_slab_Å": {"C5–Ru(s)": [2.38], "H6–Ru(s)": [1.76, 2.01], "C11–Ru(s)": [2.16], "C12–Ru(s)": [2.23], "C14–Ru(s)": [2.24], "O21–Ru(s)": [2.09, 2.09], "C22–Ru(s)": [2.24], "C24–Ru(s)": [2.23]}, "own_bonds_Å": {"C1–C5": 1.52, "C5–C7": 1.52, "C5–C11": 1.46, "C11–C12": 1.47, "C12–C14": 1.43, "C14–C16": 1.51, "C16–C17": 1.53, "C16–O21": 1.46, "C16–C22": 1.51, "C11–C24": 1.47, "C22–C24": 1.43}, "bader_charge_e": -0.93, "bader_charges_e": {"C1": 0.03, "C5": -0.03, "C7": 0.03, "C11": -0.1, "C12": -0.12, "C14": -0.15, "C16": 0.46, "C17": 0.02, "O21": -0.95, "C22": -0.15, "C24": -0.12}, "work_function_eV": {"clean": 5.2, "with_it": 4.24}, "d_band_centre_of_the_bonded_atoms_when_clean_eV": -1.38, "largest_move_of_a_slab_atom_Å": 0.18, "wavenumbers_cm-1": "503i 69 74 128 153 171 195 202 219 228 241 276 278 325 377 381 405 432 461 477 513 531 551 577 650 662 672 717 800 814 834 845 867 908 924 928 973 987 1028 1050 1053 1069 1090 1134 1150 1230 1257 1275 1315 1340 1342 1346 1361 1365 1406 1414 1424 1428 1432 1436 1449 1555 2913 2916 2937 2974 2975 3007 3010 3010 3012 3015 3020 3027 3029", "structure_Å": "C1 0.00 0.00 3.09; H2 0.79 -0.76 3.15; H3 -0.23 0.35 4.11; H4 0.42 0.84 2.52; C5 -1.25 -0.60 2.46; H6 -0.60 -1.14 1.26; C7 -1.61 -1.93 3.09; H8 -2.37 -2.50 2.52; H9 -2.00 -1.77 4.11; H10 -0.72 -2.58 3.16; C11 -2.34 0.31 2.09; C12 -2.12 1.76 1.97; H13 -1.16 2.15 2.33; C14 -3.22 2.67 1.93; H15 -3.00 3.69 2.28; C16 -4.60 2.19 2.32; C17 -4.87 2.42 3.80; H18 -4.75 3.48 4.05; H19 -4.17 1.83 4.41; H20 -5.90 2.11 4.05; O21 -5.57 3.00 1.59; C22 -4.82 0.75 1.93; H23 -5.78 0.35 2.28; C24 -3.72 -0.17 1.97; H25 -3.93 -1.18 2.33; Ru(s) -1.64 -0.28 0.13; Ru(s) 0.37 -1.95 -0.31; Ru(s) -2.52 2.28 -0.16; Ru(s) -4.61 4.03 0.04; Ru(s) -6.41 1.87 0.04; Ru(s) -4.30 0.13 -0.16"}}, "notes": ["Whatever has over nine atoms other than H is in a wider cell than the rest. Each energy is taken against its own cell's clean slab."], "run_times": ["a search for a fragment's poses with the learned potential PET-MAD (121 atoms): 1,174 s on 16 vCPUs (AMD EPYC).", "a search for a step's saddles with the learned potential PET-MAD (121 atoms): 1,321 s on 16 vCPUs (Intel Xeon).", "rev-vdW-DF2 search for a saddle and its ends in our DFT code, with the learned potential PET-MAD choosing the steps (121 atoms): 3,688 s on 16 vCPUs (Intel Xeon).", "rev-vdW-DF2 relaxation of a slab in our DFT code (96 atoms): 107 s on 16 vCPUs (Intel Xeon).", "rev-vdW-DF2 single point on a slab in our DFT code, with a search for lower electronic states, 3 runs (96 to 121 atoms): 45 to 1,502 s each on 16 vCPUs (AMD EPYC, Intel Xeon).", "r²SCAN+rVV10 single point on a slab in our DFT code, with a search for lower electronic states, 2 runs (96 to 121 atoms): 306 to 422 s each on 16 vCPUs (AMD EPYC, Intel Xeon).", "optB88-vdW single point on a slab in our DFT code, with a search for lower electronic states, 2 runs (96 to 121 atoms): 58 to 94 s each on 16 vCPUs (AMD EPYC).", "RPBE single point on a slab in our DFT code, with a search for lower electronic states, 2 runs (96 to 121 atoms): 39 to 78 s each on 16 vCPUs (AMD EPYC, Intel Xeon).", "searches for saddles and their ends with a learned potential, and not DFT (121 atoms): 25 s on one shared H100.", "rev-vdW-DF2 force constants of an adsorbate by finite differences in our DFT code, 5 runs (121 atoms): 843 to 6,887 s each on 16 vCPUs (AMD EPYC, Intel Xeon)."]}